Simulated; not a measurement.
{"formula": "NbI4", "space_group": "Cmc2_1", "property": "point defect", "of": {"defect": "I vacancy", "site": ["I", "8b", 0.2438, 0.2389, 0.8407]}, "method": {"name": "HSE06 supercell at one k-point, with the atoms held where r²SCAN+rVV10 left them after a search in PBEsol, and corrected for its size", "program": "VASP 6.6.1, with our DFT code for the band gap and the permittivities, and pydefect 0.10.1 for the correction", "known_error": "Seven anion vacancies' levels were 0.5 eV from measured ones on average."}, "notes": ["The remaining notes are on the crystal's structure and ground state.", "The ground state's band edges weren't searched for again with spin–orbit coupling, so its gap with that may be too wide. The ground state's two gaps alone don't show whether spin–orbit coupling has inverted the bands.", "With spin–orbit coupling a gap in r²SCAN+rVV10 is usually too narrow, unless the bands are inverted, so it needn't be nearer the real one than the gap without."], "caution": "The crystal's structure or ground state is in some doubt; see the notes after the results.", "values": {"host_band_gap_eV": 1.01, "stable_charges": [1, 0], "transition_levels": [{"charges": "+1/0", "above_valence_band_eV": 0.63, "below_conduction_band_eV": 0.38}]}, "structure": {"cell": {"a": 7.734, "b": 13.283, "c": 14.058}, "sites": [["Nb", "8b", 0.2122, 0.1252, 0], ["I", "4a", 0, 0.0128, 0.4122], ["I", "4a", 0, 0.2629, 0.0883], ["I", "4a", 0, 0.2562, 0.5763], ["I", "4a", 0, 0.4931, 0.4232], ["I", "8b", 0.2438, 0.2389, 0.8407], ["I", "8b", 0.2457, 0.0113, 0.1591]], "relaxed_in": "r²SCAN+rVV10", "starting_structure": "a calculated one from the Materials Project"}, "ground_state": {"method": "r²SCAN+rVV10", "program": "our DFT code", "energy_above_hull_meV_per_atom": 0, "magnetic_order": "none"}, "notes_on_the_results": {"notes": ["Charges from +3 to −1 were calculated, in a supercell of 60 atoms whose images lie 13.3 Å apart. There, at one mean-value k-point, away from Γ, VASP relaxed nine defect structures with PBEsol, and then, with r²SCAN+rVV10, the best at each charge that the defect held. A relaxation stops, often at its first step in the second functional, once it is predicted to gain under 4 meV more in the first or 8 meV in the second, and that gain is counted. One that runs out of steps may have up to 50 meV left. The size correction (after Kumagai and Oba) uses a static permittivity taken as 8.6 to 13.4 by axis. In our DFT code's perturbation theory with r²SCAN a polar vibration is too near zero in frequency to fix the permittivity, and that vibration is taken as real and very soft. Of three sites it is on the one that is lowest at a charge of +1, by 0.49 and 1.56 eV in PBEsol. Its other charges were started only there, and on another site its levels may differ. Of the six sites that I has, only three were calculated.", "VASP then ran HSE06 on two of the defect's structures and on the perfect cell, with the atoms held. Those are the states that were stable in r²SCAN or might become so, and the hybrid hasn't tested any other charge. The valence-band top is the perfect cell's highest level, moved by r²SCAN's step from its k-point to the true top, and the gap of 1.0 eV is HSE06's by our DFT code. These values leave out spin–orbit coupling, which narrows the ground state's gap by 0.22 eV.", "As the Fermi level rises through the gap, the defect's charge goes from +1 to 0. (+1/0) lies 0.63 eV above the valence-band top and 0.38 eV below the conduction-band bottom. No negative state was found to be stable in the gap.", "Counting from the valence-band top, the study from r²SCAN+rVV10's energies, in the same gap, has (+1/0) at 0.64 eV.", "At a charge of +1, its nearest Nb (at first 2.71 Å away) moves about 0.5 Å outwards. At a charge of 0, with one unpaired electron and 84% of the atoms' spin on one Nb, its nearest Nb (at first 2.71 Å away) moves about 0.4 Å outwards.", "The remaining notes are on the crystal's structure and ground state.", "At its size, the gap in r²SCAN+rVV10 is typically 20 to 40% too narrow, by our tests, and can be under half the real one."]}, "run_times": {"this_property": ["Our DFT code, r²SCAN single point (20 atoms, 18 k-points): 27 s on 4 vCPUs (AMD EPYC).", "Our DFT code, r²SCAN single point (20 atoms, 75 k-points): 20 s on 16 vCPUs (AMD EPYC).", "Our DFT code, r²SCAN single point with band energies, 2 runs (20 atoms, 32 k-points): 21 s (bands at 12 k-points) and 40 s (bands at 57 k-points) on 16 vCPUs (AMD EPYC).", "Our DFT code, r²SCAN single point with band energies, 2 runs (20 atoms, 32 k-points): 30 s (bands at 4 k-points) and 46 s (bands at 7 k-points) on 4 vCPUs.", "Our DFT code, HSE06 single point with band energies (20 atoms, 18 k-points, bands at 1 k-point): 3.3 min on 32 vCPUs (Intel Xeon).", "Our DFT code, HSE06 single point (20 atoms, 18 k-points): 2.1 min on 32 vCPUs (Intel Xeon).", "Our DFT code, r²SCAN DFPT Γ-point phonons, permittivity and Born charges with their ground state (20 atoms, 75 k-points, further k-points of its own for the field's response): 10 min on 16 vCPUs (Intel Xeon).", "pydefect, finite-size charge corrections, 9 runs: 2 to 4 s each on 4 vCPUs, summing to 26 s.", "Its runs, timed or not, include those on the perfect crystal, and the semilocal search for the defect's structures."]}}